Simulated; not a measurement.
{"title": "Cd dissolved in Nb₂N", "series": ["Cd in conducting nitrides, between the sites", "Cd in conducting nitrides, on a metal's site", "Cd in conducting nitrides, on a non-metal's site", "Guests in Nb₂N, between the sites", "Guests in Nb₂N, on the N site", "Guests in Nb₂N, on the Nb site"], "method": "Plane-wave PAW DFT in our DFT code, in a neutral periodic cell of the ideal crystal, of fixed size, at 0 K, with no zero-point energy or spin–orbit coupling. The learned potential PET-OMat-S 1.0 proposed starting structures, and gives none of the values. r²SCAN relaxed them with quicker settings: a 2×2×2 k-mesh, a smearing of 0.2 eV, coarser grids, larger cores for a host's late metals, and plane waves that fade out around 390 eV. r²SCAN's energies are single points at those structures, on a 6×6×6 mesh (interpolated from a coarser one) with that cutoff at 510 eV and a search for lower electronic and magnetic states, and are extrapolated from a smearing of 0.1 eV to none. PBEsol, RPBE and optB86b-vdW gave single points on the coarse mesh, with spin only where r²SCAN has moments and with those structures stretched to each one's own lattice, and take r²SCAN's correction for the mesh.", "definitions": "A solution energy is that of putting one guest atom in the crystal, and is positive where that costs energy. The guest comes from hexagonal close-packed Cd. A removed host atom goes to a reservoir at either of two limits. Each is where the host meets that pure element (body-centred cubic Nb; N₂ gas) or, if that comes first, where the other element's vacancies cost nothing. Each method has its own limits, which are named as in r²SCAN. These are outer bounds, which ignore antisites, the host's other compounds and any that the guest would form. A relaxation volume is by how much the defect would swell the crystal at a fixed shape (which the bulk modulus also assumes), from the cell's pressure. The strain energy is roughly what that swelling would take off the solution energy, and hasn't been taken off. A route's highest saddle includes the making of any vacancy, and so is its activation energy in equilibrium, along its easiest direction. Routes and sites that aren't listed aren't compared, and may be lower.", "known_errors": "These solution energies haven't been checked against measurements. Interstitials' barriers in compounds haven't been checked against measurements. In compounds, activation energies were on average 51% off the measured ones, and 9 of 10 were too high. That misses our mark for the values. In tests, a final mesh 1.6 times as dense moved 9 solution energies by 0.03 eV on average (0.9% of their size, and 0.06 eV at most). Cells of twice the size moved 15 solution energies by 0.05 eV on average (1.4% of their size, and 0.19 eV at most). VASP in our DFT code's place moved 9 solution energies by 0.01 eV on average (0.3% of their size, and 0.03 eV at most).", "host": {"name": "Nb₂N", "structure": "ε-Fe₂N type, a hexagonal metal with half its octahedral holes filled", "space_group": "P-31m (162)", "r²SCAN lattice constants, Å": [5.304, 5.304, 4.977], "r²SCAN bulk modulus, GPa": 270, "supercell": "108 sites, at least 11.72 Å from their images", "formation energy, eV per atom": {"r²SCAN": -1.05, "PBEsol": -1.07, "RPBE": -0.81, "optB86b-vdW": -1.05}, "r²SCAN mean Bader charges, e": {"Nb": 0.89, "N": -1.78}, "r²SCAN chemical potentials, in eV from the pure elements'": {"Nb-rich": {"Nb": 0.0, "N": -3.15}, "N-rich": {"Nb": -1.58, "N": 0.0}}}, "sites": {"on the Nb site": {"solution energy, eV": {"against pure Nb": {"r²SCAN": 3.08, "PBEsol": 3.18, "RPBE": 3.1, "optB86b-vdW": 3.13}, "Nb-rich": {"r²SCAN": 3.08, "PBEsol": 3.18, "RPBE": 3.1, "optB86b-vdW": 3.13}, "N-rich": {"r²SCAN": 1.5, "PBEsol": 1.57, "RPBE": 1.88, "optB86b-vdW": 1.55}}, "agreement": "r²SCAN, PBEsol, RPBE and optB86b-vdW put its value against pure Nb from 3.08 to 3.18 eV, a spread of 3% of r²SCAN's value.", "in r²SCAN": {"guest's nearest atoms' distances, Å": {"N": [2.35, 2.39, 2.39], "Nb": [2.94, 2.94, 2.94, 3.01, 3.01]}, "guest's Bader charge, e": 0.14, "guest's Bader volume, Å³": 16.3, "guest's moment, μB": 0.0, "relaxation volume, Å³": 3.6, "those distances in the perfect crystal, Å": {"N": [2.16, 2.17, 2.17]}, "guest's distance from the site, Å": 0.16, "largest move of a host atom, Å": 0.22, "strain energy of the fixed cell, eV": 0.01, "atoms around the guest (x y z from it, Å)": "N -1.00 1.73 1.23; N 1.86 0.05 -1.49; N -0.98 -1.59 -1.49; Nb 0.87 -1.51 2.37; Nb 0.84 1.60 2.32; Nb -1.81 0.07 2.32; Nb 2.63 -1.46 -0.17; Nb -0.05 -3.00 -0.17; Nb 2.63 1.57 -0.16; Nb -2.68 -1.49 -0.16; Nb -0.04 3.11 -0.11; Nb -2.67 1.58 -0.11; Nb 0.87 -1.51 -2.62; Nb 0.89 1.54 -2.66; Nb -1.78 0.00 -2.66"}}, "on the N site": {"solution energy, eV": {"against pure N": {"r²SCAN": 9.42, "PBEsol": 9.71, "RPBE": 8.79, "optB86b-vdW": 9.51}, "Nb-rich": {"r²SCAN": 6.27, "PBEsol": 6.49, "RPBE": 6.35, "optB86b-vdW": 6.36}, "N-rich": {"r²SCAN": 9.42, "PBEsol": 9.71, "RPBE": 8.79, "optB86b-vdW": 9.51}}, "agreement": "r²SCAN, PBEsol, RPBE and optB86b-vdW put its value against pure N from 8.79 to 9.71 eV, a spread of 10% of r²SCAN's value.", "in r²SCAN": {"guest's nearest atoms' distances, Å": {"Nb": [2.54, 2.54, 2.54, 2.54, 2.54, 2.54], "N": [3.17, 3.17, 3.17]}, "guest's Bader charge, e": -1.08, "guest's Bader volume, Å³": 19.9, "guest's moment, μB": 0.0, "relaxation volume, Å³": 23.4, "those distances in the perfect crystal, Å": {"Nb": [2.17, 2.17, 2.17, 2.17, 2.17, 2.17]}, "guest's distance from the site, Å": 0.0, "largest move of a host atom, Å": 0.42, "strain energy of the fixed cell, eV": 0.32, "atoms around the guest (x y z from it, Å)": "Nb -1.21 1.69 -1.47; Nb -0.85 -1.89 -1.47; Nb 2.07 0.21 -1.46; Nb -2.06 0.21 1.47; Nb 1.21 1.68 1.47; Nb 0.86 -1.89 1.47; N -2.74 1.58 0.00; N 2.75 1.58 0.00; N 0.00 -3.17 0.00", "each Wyckoff site's energy over the lowest, with the quicker settings, eV": [["1a", 0.52], ["2d", 0.0]]}}, "added, as an interstitial": {"solution energy, eV": {"r²SCAN": 7.32, "PBEsol": 7.42, "RPBE": 7.36, "optB86b-vdW": 7.25}, "agreement": "r²SCAN, PBEsol, RPBE and optB86b-vdW put it from 7.25 to 7.42 eV, a spread of 2% of r²SCAN's value.", "in r²SCAN": {"form": "The guest lies off the sites, 0.89 Å from the nearest. Empty or shared sites: N (0.9 Å from the guest), Nb (1.8 Å from the guest), Nb (1.8 Å from the guest), Nb (1.8 Å from the guest). An atom of Nb (2.5 Å from the guest) lies off the sites, 2.11 Å from an atom of N. An atom of Nb (2.5 Å from the guest) lies off the sites, 2.11 Å from an atom of N. An atom of Nb (2.5 Å from the guest) lies off the sites, 2.11 Å from an atom of N. An atom of N (3.3 Å from the guest) lies off the sites, 2.15 Å from an atom of Nb.", "guest's nearest atoms' distances, Å": {"Nb": [2.47, 2.47, 2.47, 2.79, 2.79, 2.79]}, "guest's Bader charge, e": -0.9, "guest's Bader volume, Å³": 19.1, "guest's moment, μB": 0.0, "relaxation volume, Å³": 24.0, "atoms around the guest (x y z from it, Å)": "Nb 0.94 -2.20 0.62; Nb -2.37 0.29 0.61; Nb 1.43 1.92 0.61; Nb -0.88 -1.59 -2.11; Nb 1.82 0.04 -2.11; Nb -0.94 1.56 -2.11; N 0.00 0.00 -3.27; Nb 1.76 -0.02 2.80; Nb -0.90 -1.51 2.80; Nb -0.86 1.54 2.80; N -0.04 -3.19 -0.97; N 2.78 1.57 -0.97; N -2.75 1.63 -0.97", "strain energy of the fixed cell, eV": 0.33}}}, "compared": {"Nb-rich": {"lowest of these sites": {"r²SCAN": "Nb site", "PBEsol": "Nb site", "RPBE": "Nb site", "optB86b-vdW": "Nb site"}, "each route's highest saddle over the guest on its lowest site, eV": {"as an interstitial": {"r²SCAN": 5.86, "PBEsol": 5.64, "RPBE": 5.74, "optB86b-vdW": 5.48}, "by Nb vacancies": {"r²SCAN": 5.99, "PBEsol": 6.26, "RPBE": 5.56, "optB86b-vdW": 6.07}}, "lowest of these routes": {"r²SCAN": "as an interstitial", "PBEsol": "as an interstitial", "RPBE": "by Nb vacancies", "optB86b-vdW": "as an interstitial"}}, "N-rich": {"lowest of these sites": {"r²SCAN": "Nb site", "PBEsol": "Nb site", "RPBE": "Nb site", "optB86b-vdW": "Nb site"}, "each route's highest saddle over the guest on its lowest site, eV": {"as an interstitial": {"r²SCAN": 7.43, "PBEsol": 7.25, "RPBE": 6.96, "optB86b-vdW": 7.06}, "by Nb vacancies": {"r²SCAN": 4.41, "PBEsol": 4.65, "RPBE": 4.34, "optB86b-vdW": 4.49}}, "lowest of these routes": {"r²SCAN": "by Nb vacancies", "PBEsol": "by Nb vacancies", "RPBE": "by Nb vacancies", "optB86b-vdW": "by Nb vacancies"}}}, "run_times": ["r²SCAN relaxation of the perfect supercell, in our DFT code (108 atoms): 61 s on 16 vCPUs (AMD EPYC).", "r²SCAN single points at the full cutoff, on the fine mesh with a search for lower electronic states, and on the coarse mesh, in our DFT code (108 atoms): 679 s on 16 vCPUs (AMD EPYC).", "single points in PBEsol, RPBE, optB86b-vdW, in our DFT code (108 atoms): 146 s on 8 vCPUs (AMD EPYC).", "relaxations of a reference crystal or molecule in each functional, in our DFT code, 8 runs (1 to 9 atoms): 7 to 87 s each on 8 vCPUs (AMD EPYC).", "a search for single sites' forms with the learned potential PET-OMat-S 1.0, which only proposes structures, 2 runs (108 atoms): 47 to 151 s each on 4 vCPUs (Intel Xeon).", "r²SCAN relaxations of one site, in our DFT code, 2 runs (108 atoms): 119 to 493 s each on 8 vCPUs (AMD EPYC 9755).", "r²SCAN single points at the full cutoff, on the fine mesh with a search for lower electronic states, and on the coarse mesh, in our DFT code, 5 runs (108 to 109 atoms): 32 to 50 s each on one H100.", "single points in PBEsol, RPBE, optB86b-vdW, in our DFT code, 3 runs (108 to 109 atoms): 10 to 18 s each on one H100.", "a search for forms and paths with the learned potential PET-OMat-S 1.0, which only proposes structures (109 atoms): 1,129 s on 8 vCPUs (Intel Xeon).", "a stretch of the search for the lowest path, which is many r²SCAN relaxations and elastic bands, in our DFT code (109 atoms): 541 s on one H100."]}